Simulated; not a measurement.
{"formula": "CuMg2GaSe4", "space_group": "I-42m", "property": "point defect", "of": {"defect": "Ga vacancy"}, "method": {"name": "HSE06 supercell at one k-point, with the atoms held where r²SCAN left them after a search in PBEsol, and corrected for its size", "program": "VASP 6.6.1, with our DFT code for the band gap and the permittivities, and pydefect 0.10.1 for the correction"}, "notes": ["Charges from +3 to −3 were calculated, in a supercell of 48 atoms whose images lie 10.8 Å apart. There, at one mean-value k-point, away from Γ, VASP relaxed 31 defect structures with PBEsol, and then, with r²SCAN, the best at each charge that the defect held. A relaxation stops, often at its first step in the second functional, once it is predicted to gain under 4 meV more in the first or 8 meV in the second, and that gain is counted. One that runs out of steps may have up to 50 meV left. The size correction (after Kumagai and Oba) uses a static permittivity of 8.4 to 8.6 by axis.", "The remaining notes are on the crystal's structure and ground state.", "r²SCAN puts Cu's and Ag's filled d levels too high, so such a compound's gap is typically 0.6 to 1.1 eV too narrow, and can close."], "caution": "Some of these results are doubtful; see the notes after them.", "values": {"host_band_gap_eV": 2.21, "stable_charges": [2, 1, -1, -2, -3], "further_charges_may_be_stable": true, "transition_levels": [{"charges": "+2/+1", "above_valence_band_eV": 0.16, "below_conduction_band_eV": 2.06}, {"charges": "+1/-1", "above_valence_band_eV": 0.76, "below_conduction_band_eV": 1.45}, {"charges": "-1/-2", "above_valence_band_eV": 1.25, "below_conduction_band_eV": 0.96}, {"charges": "-2/-3", "above_valence_band_eV": 1.72, "below_conduction_band_eV": 0.49}]}, "structure": {"cell": {"a": 5.779, "c": 11.509}, "sites": [["Cu", "2a", 0, 0, 0], ["Mg", "4d", 0, 0.5, 0.25], ["Ga", "2b", 0, 0, 0.5], ["Se", "8i", 0.2481, 0.2481, 0.3837]], "relaxed_in": "r²SCAN", "starting_structure": "a calculated one, made by putting other elements into a structure from the Materials Project or the Crystallography Open Database and relaxing it with the learned potential PET-OMat"}, "ground_state": {"method": "r²SCAN", "program": "our DFT code", "energy_above_hull_meV_per_atom": 30, "magnetic_order": "none"}, "notes_on_the_results": {"notes": ["VASP then ran HSE06 on eight of the defect's structures and on the perfect cell, with the atoms held. Those are the states that were stable in r²SCAN or might become so, and the hybrid hasn't tested any other charge. The valence-band top is the perfect cell's highest level, moved by r²SCAN's step from its k-point to the true top, and the gap of 2.2 eV is HSE06's by our DFT code.", "As the Fermi level rises through the gap, the defect's charge goes from +2 to +1, then −1, then −2, then −3. (+2/+1) lies 0.16 eV above the valence-band top and 2.06 eV below the conduction-band bottom. (+1/−1) lies 0.76 eV above the valence-band top and 1.45 eV below the conduction-band bottom. It takes more than one electron at once, but there the charge 0 lies 0.02 eV higher, so near that a negative U isn't shown. (−1/−2) lies 1.25 eV above the valence-band top and 0.96 eV below the conduction-band bottom. (−2/−3) lies 1.72 eV above the valence-band top and 0.49 eV below the conduction-band bottom.", "Counting from the valence-band top, the study from r²SCAN's energies, in the same gap, has (+2/+1) at 0.27 eV; (+1/−1) at 0.39 eV; (−1/−2) at 1.45 eV; (−2/−3) at 1.98 eV. Not all of that study's levels are settled.", "At a charge of −3, its 4 nearest Se (at first 2.43 Å away) move about 0.05 Å inwards. At a charge of −2, with one unpaired electron and 74% of the atoms' spin on two Se and two Cu, its 4 nearest Se (at first 2.43 Å away) move by under 0.05 Å on average. At a charge of −1, with two unpaired electrons and 72% of the atoms' spin on three Se and three Cu, its 4 nearest Se (at first 2.43 Å away) move by under 0.05 Å on average. At a charge of +1, one Se atom nearby moves 3.1 Å, into the empty site, and then has 3 Se at 2.54 to 2.63 Å. At a charge of +2, with one unpaired electron and 73% of the atoms' spin on four Se, one Se atom nearby moves 2.7 Å, into the empty site, and then has 3 Se at 2.48 to 2.59 Å.", "At a charge of −1 at least one starting structure didn't settle, or rearranged the whole cell, and is left out. At a charge of −1 or above, the vacancy's holes can bond the anions around it in many ways. So further starting structures brought those anions together, or moved one towards the empty site. The most promising new structures, if any, were also relaxed in r²SCAN, and count where it finds them clearly lower. A still lower one isn't ruled out. That near the valence-band top, and at so high a charge, (+2/+1) may not lie in the gap at all, given the error of the correction for the cell's size.", "Each charge's spin was chosen at a k-point that splits degenerate levels, and in PBEsol unless another came close there, so a higher one may be the true one. At a charge of +1 and +2 it has in effect become Se on Ga's site beside a vacancy of Se. No barrier to that change was calculated, so a plain vacancy may persist, with other levels. Only the nearest neighbours are listed, so longer bonds may be left out.", "The study in r²SCAN has these doubts, which the hybrid hasn't tested. With the Fermi level at the conduction-band bottom, Mg on Ga's site and a distant vacancy of Mg together cost 1.9 eV less, so there this vacancy may turn into such a pair."], "on_the_method": {"known_error": "This sort of defect wasn't checked systematically, but donors' levels deeper than 0.1 eV were 0.3 eV from measured ones on average, and anion vacancies' 0.5 eV."}}, "run_times": {"this_property": ["Our DFT code, r²SCAN single point (8 atoms, 75 k-points): 12 s on 4 vCPUs (Intel Xeon Platinum 8488C).", "Our DFT code, HSE06 single point with band energies (8 atoms, 75 k-points, bands at 2 k-points): 62 s on 16 vCPUs (AMD EPYC).", "Our DFT code, r²SCAN single point with band energies (8 atoms, 5×5×5 k-mesh, bands at 4 k-points): 7 s on 4 vCPUs (Intel Xeon 6975P-C).", "Our DFT code, r²SCAN DFPT Γ-point phonons, permittivity and Born charges with their ground state (8 atoms, 147 k-points, further k-points of its own for the field's response): 2.2 min on 4 vCPUs (Intel Xeon 6975P-C).", "pydefect, finite-size charge corrections, 47 runs: 2 to 3 s each on 4 vCPUs, summing to 1.8 min.", "Its runs, timed or not, include those on the perfect crystal, and the semilocal search for the defect's structures."]}}